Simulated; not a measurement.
{"property": "migration barrier, by several methods", "host": "HfSiO4", "host_structure": "zircon-type", "defect": "interstitial Cl", "charge": -1, "unpaired_electrons": 0, "definition": "The highest point of the lowest path that was found on which the guest can travel without end in at least one direction, counted from the defect's lowest form (a form is a relaxed local minimum), at a fixed charge and spin. As for diffusion in equilibrium, the path needn't pass through that form, though a guest that starts there has to get out of it first. The guest may take a host atom's site while that atom stays beside it (within 3.3 Å for the lowest form, unless the path has a lower one, and about 4.7 Å on the way, or 0.3 Å more in the larger cell). It leaves out the energy to form the defect, and any trapping at others. That path is r²SCAN's, for travel along [0 0 1]. A rough first look in r²SCAN tried the charges +1 and −1. This one was taken as the lowest of those over part of the gap. It needn't be the stable one at a given Fermi level.", "in_every_method": "The structures are r²SCAN's, in fixed supercells on the host's r²SCAN lattice, and the other methods' values are at those. A method shares the doubts of those that it builds on. There is no zero-point, thermal or spin–orbit term, and the two functionals have no added dispersion term. The values are for supercells with no spin polarisation, and a state with opposite moments on two parts of the defect can be lower. A charged cell has a uniform background, and no correction, which would nearly cancel in a barrier.", "check_against_measurements": "The only measured barriers of interstitials in oxides were of H, Li and He in TiO₂, SnO₂ and In₂O₃. The methods agreed far better with each other than with those. The search can miss a lower form or path, which no later method would mend, and a measured barrier can include trapping or be along a harder direction.", "methods": [{"method": "r²SCAN", "program": "dft", "how": "Plane-wave PAW DFT, on the host's r²SCAN lattice, with the supercell fixed and all atoms free. Forms were relaxed from many starts and joined by climbing-image elastic bands, in r²SCAN at 420 eV, in 96 sites with one mean-value k-point. The search then went on from its low forms and hops in 324 sites with the Γ point. In all it took 145 relaxations and 98 bands in r²SCAN. r²SCAN's barrier is from single points on the deciding structures, at 520 eV with one mean-value k-point. Those runs were made earlier, and aren't among the times below.", "known_error": "It missed 5 measured barriers in oxides by 0.42 eV on average (at worst 1.16 too low).", "doubts": ["Some of these results are doubtful; see the notes after them."], "barrier_eV": 0.08, "notes_on_the_results": {"doubts": ["In r²SCAN a form with the displaced host atom further from the guest, or the host further rearranged, lies up to 0.6 eV below the lowest compact form. It isn't the zero here, so the barrier may be too low by that much, or the defect may break up before it travels."]}}, {"method": "HSE06", "program": "dft", "how": "r²SCAN's value, plus the change from r²SCAN to HSE06 in self-consistent single points, in 96 sites at 520 eV with one mean-value k-point.", "known_error": "It missed 5 measured barriers in oxides by 0.44 eV on average (at worst 1.17 too low).", "barrier_eV": 0.08}, {"method": "RPA+ on r²SCAN's orbitals", "program": "dft", "how": "r²SCAN's value, plus the change from r²SCAN to exact exchange with random-phase correlation and a local short-range correction, evaluated once on r²SCAN's orbitals. That is for the whole cell of 96 sites at 500 eV, without the cores' correlation, at the one k-point (½, ½, 0).", "known_error": "It missed 5 measured barriers in oxides by 0.47 eV on average (at worst 1.16 too low). Another k-point moved its change by up to 0.24 eV in a test with a small gap, and by 0.03 or less in four others.", "barrier_eV": 0.07, "each_run_with_its_scf": ["30.5 minutes on 32 vCPUs, with 26 GiB", "28.8 minutes on 32 vCPUs, with 26 GiB"]}, {"method": "RPA+ on HSE06's orbitals", "program": "dft", "how": "HSE06's value, plus the change from HSE06 to exact exchange with random-phase correlation and a local short-range correction, evaluated once on HSE06's orbitals. That is for the whole cell of 96 sites at 500 eV, without the cores' correlation, at the one k-point (½, ½, 0).", "known_error": "It missed 5 measured barriers in oxides by 0.47 eV on average (at worst 1.16 too low). Other k-points moved its change by up to 0.05 eV in five hops in Si and Ge.", "barrier_eV": 0.07, "each_run_with_its_scf": ["46.4 minutes on 32 vCPUs, with 40 GiB", "36.6 minutes on 32 vCPUs, with 40 GiB"]}, {"method": "CCSD(T) embedded in RPA+", "program": "dft", "how": "The value in RPA+ on HSE06's orbitals, plus the change when coupled cluster with singles, doubles and perturbative triples replaces it for 62 electrons on and around 1 Cl, 1 Si, 4 O and 1 Hf, in the same cell and at the same k-point. It keeps about 8 to 11 virtual natural orbitals for each occupied one, with an MP2 correction for more. The rest of the crystal stays in RPA+.", "known_error": "It missed 5 measured barriers in oxides by 0.46 eV on average (at worst 1.13 too low). A larger region or more virtual orbitals moved it by up to 0.03 eV in five simple closed-shell hops.", "barrier_eV": 0.07, "each_run_with_its_scf_and_rpa": ["87.0 minutes on 32 vCPUs, with 40 GiB", "89.3 minutes on 32 vCPUs, with 40 GiB"]}], "warnings_in_those_runs": {"correlation_precision": "With these settings, the correlated method runs partly below double precision."}, "structures": {"about": "r²SCAN's places in the smaller cell, in Å, of the atoms near the change, at the minimum and then at the saddle, where like atoms are paired by nearness. The saddle needn't lie beside the minimum, so the arrows needn't show a single hop, and an atom's periodic image may be nearer to the guest than the place that is shown. A star marks CCSD(T)'s region.", "unit_cell_ang": [[6.582, 0.0, 0.0], [0.0, 6.582, 0.0], [0.0, 0.0, 5.971]], "supercell_ang": [[-6.582, 6.582, 5.971], [6.582, -6.582, 5.971], [6.582, 6.582, -5.971]], "atoms": ["Cl* 0.00 0.00 0.00 → -0.15 0.18 -0.24", "Si* 1.41 1.73 -0.22 → 1.42 1.75 -0.24", "O* 2.01 0.70 0.97 → 1.88 0.64 0.96", "O* 0.11 -2.26 -0.81 → 0.14 -2.18 -0.75", "O* 0.22 2.03 -1.40 → 0.30 2.21 -1.45", "O* -2.39 0.54 0.18 → -2.51 0.48 0.26", "Hf* 1.40 -1.62 1.25 → 1.36 -1.58 1.23", "Hf -1.92 -1.63 -0.26 → -1.96 -1.62 -0.24", "O -0.72 -1.82 1.70 → -0.72 -1.69 1.68", "O -1.91 -0.37 -2.15 → -2.02 -0.38 -2.17", "Hf -1.95 1.73 -1.74 → -1.92 1.70 -1.72", "Si 1.32 -1.73 -1.75 → 1.32 -1.69 -1.75", "Si -2.00 1.70 1.25 → -2.03 1.66 1.26", "O -0.73 1.64 2.28 → -0.75 1.60 2.28", "O 1.26 -0.43 -2.76 → 1.27 -0.41 -2.77", "O 2.53 -1.60 -0.66 → 2.54 -1.57 -0.66", "O -1.92 2.93 0.18 → -1.90 2.87 0.17"]}, "run_times": ["r²SCAN single point, in the DFT code, 2 runs (97 atoms): 9 to 12 s each on 16 vCPUs (AMD EPYC).", "HSE06 single point, in the DFT code, 2 runs (97 atoms): 56 to 58 s each on 16 vCPUs (AMD EPYC).", "RPA+ single point on r²SCAN's orbitals, in the DFT code, 2 runs (97 atoms): 1,728 to 1,833 s each on 32 vCPUs (AMD EPYC).", "RPA+ single point on HSE06's orbitals, in the DFT code, 2 runs (97 atoms): 2,198 to 2,786 s each on 32 vCPUs (AMD EPYC).", "CCSD(T) within RPA+ single point on HSE06's orbitals, in the DFT code, 2 runs (97 atoms): 5,223 to 5,359 s each on 32 vCPUs (AMD EPYC)."]}